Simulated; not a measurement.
{"formula": "HoS", "space_group": "Fm-3m", "property": "Bader charges", "method": {"name": "r²SCAN, with Bader's analysis of the density", "program": "our DFT code", "known_error": "In our tests on ten compounds of lanthanides with 4f in the core, our DFT code's charge on the lanthanide was 0.03 to 0.08 e higher than VASP's, and no other element's differed by more."}, "notes": ["A Bader charge is not an oxidation state: in a salt it's usually smaller, and in an alloy it also counts how the atoms share the space.", "Our own script averages the atoms' charges, and gives any maximum of the density on a bond between two like atoms of a non-metal or metalloid to those atoms.", "Electrons between the atoms, as in an electride, count as an atom's unless the density has a maximum there.", "The remaining notes are on the crystal's structure and ground state.", "Ho is calculated as trivalent, with its 4f electrons held in the core, so their moment and levels are left out. Its PAW file is pslibrary's, regenerated with an added f projector that was set by agreement with VASP."], "structure": {"cell": {"a": 5.47}, "sites": [["Ho", "4a", 0, 0, 0], ["S", "4b", 0.5, 0.5, 0.5]], "relaxed_in": "r²SCAN", "starting_structure": "a measured one from the Crystallography Open Database"}, "values": {"mean_charges_e": {"Ho": 1.66, "S": -1.66}, "mean_basin_volumes_Å3": {"Ho": 15.8, "S": 25.2}}, "ground_state": {"method": "r²SCAN", "program": "our DFT code", "energy_above_hull_meV_per_atom": 0, "magnetic_order_without_4f_moments": "none"}, "run_times": {"this_property": ["Our DFT code, r²SCAN single point with Bader charges (2 atoms, 17×17×17 k-mesh): 3 s on 4 vCPUs (AMD EPYC)."]}}